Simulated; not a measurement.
{"formula": "Na3Ca3GaP4", "space_group": "P6_3mc", "property": "Bader charges", "method": {"name": "r²SCAN, with Bader's analysis of the density", "program": "our DFT code", "known_error": "In our tests on over 100 crystals, our DFT code's and VASP's mean charges of an element differed by 0.01 e in the median, and by about 0.3 e at most, in perchlorates, where our DFT code's match a calculation with all the electrons."}, "notes": ["A Bader charge is not an oxidation state: in a salt it's usually smaller, and in an alloy it also counts how the atoms share the space.", "Our own script averages the atoms' charges, and gives any maximum of the density on a bond between two like atoms of a non-metal or metalloid to those atoms.", "The remaining notes are on the crystal's structure and ground state.", "The gap in r²SCAN is typically 20 to 30% too narrow, by our tests."], "values": {"mean_charges_e": {"Na": 0.81, "Ca": 1.43, "Ga": 0.69, "P": -1.85}, "mean_basin_volumes_Å3": {"Na": 10.7, "Ca": 14.6, "Ga": 14.0, "P": 41.0}}, "structure": {"cell": {"a": 9.15, "c": 7.017}, "sites": [["Na", "6c", 0.1364, 0.8636, 0], ["Ca", "6c", 0.4757, 0.5243, 0.3272], ["Ga", "2b", "1/3", "2/3", 0.7064], ["P", "2b", "1/3", "2/3", 0.0551], ["P", "6c", 0.1913, 0.8087, 0.5998]], "relaxed_in": "r²SCAN", "starting_structure": "a measured one from the Crystallography Open Database"}, "ground_state": {"method": "r²SCAN", "program": "our DFT code", "energy_above_hull_meV_per_atom": 0, "magnetic_order": "none"}, "run_times": {"this_property": ["Our DFT code, r²SCAN single point with Bader charges (22 atoms, 96 k-points): 46 s on 4 vCPUs (AMD EPYC)."]}}